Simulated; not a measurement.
{"formula": "BaBi2O4", "space_group": "C2/m", "property": "point defect", "of": {"defect": "K on Ba's site"}, "method": {"name": "r²SCAN+rVV10 supercell at one k-point, searched from several starting structures in PBEsol, corrected for its size, and set against HSE06's band edges", "program": "VASP 6.6.1, with our DFT code for the band edges and the permittivity, and pydefect 0.10.1 for the correction", "known_error": "Twenty-four acceptors' levels were 0.26 eV from measured ones on average, and mostly too deep, and localised holes were up to 0.8 eV too deep; formation energies were 0.5 eV off for Schottky and Frenkel pairs, nearly all in halides, and a like calculation of neutral oxygen vacancies was 0.8 eV off."}, "notes": ["Charges from +1 to −1 were calculated, in a supercell of 56 atoms whose images lie 10.7 Å apart. There, at one mean-value k-point, away from Γ, VASP relaxed ten defect structures with PBEsol, and then, with r²SCAN+rVV10, the best at each charge that the defect held. A relaxation stops, often at its first step in the second functional, once it is predicted to gain under 4 meV more in the first or 8 meV in the second, and that gain is counted. One that runs out of steps may have up to 50 meV left. The size correction (after Kumagai and Oba) uses a static permittivity of 9 to 38 by axis.", "Only the nearest neighbours are listed, so longer bonds may be left out. In such a compound of Bi, HSE06's gap may be too wide as well as too narrow, and the levels' depths err with it. The edges' error also passes into the formation energies of charged states, and of those with a shallow or localised carrier.", "The remaining notes are on the crystal's structure and ground state.", "Without spin–orbit coupling, a wide gap in r²SCAN+rVV10 of an oxide of Bi is typically within about 10% of the measured edge of absorption.", "With spin–orbit coupling a gap in r²SCAN+rVV10 is usually too narrow, so it needn't be nearer the real one than the gap without."], "caution": "Some of these results are doubtful; see the notes after them.", "structure": {"cell": {"a": 19.614, "b": 4.425, "c": 6.076, "beta": 91.65}, "sites": [["Ba", "4i", 0.232, 0, 0.2672], ["Bi", "4i", 0.0993, 0, 0.8142], ["Bi", "4i", 0.4296, 0, 0.736], ["O", "4i", 0.0843, 0, 0.165], ["O", "4i", 0.2022, 0, 0.8403], ["O", "4i", 0.3367, 0, 0.5785], ["O", "4i", 0.4033, 0, 0.0739]], "relaxed_in": "r²SCAN+rVV10", "starting_structure": "a calculated one, made by putting other elements into a structure from the Materials Project or the Crystallography Open Database and relaxing it with the learned potential PET-OMat"}, "values": {"host_band_gap_eV": 3.72, "stable_charges": [0, -1], "further_charges_may_be_stable": true, "transition_levels": [{"charges": "0/-1", "above_valence_band_eV": 0.74, "below_conduction_band_eV": 2.98, "kind": "hole localised at the defect"}], "formation_energy_with_fermi_level_at_valence_band_top_eV": {"+1": 2.13, "0": 1.54, "-1": 2.28}, "formation_energy_with_fermi_level_in_mid_gap_eV": 0.42, "growth_for_these_energies": {"favours_the_defect": "most", "chemical_potentials_from_elements_at_0_K_eV": {"K": -2.25, "Ba": -5.28}, "in_equilibrium_with": ["solid BaBiO₃ from the Materials Project", "solid KBi₃O₅ (structure by analogy)"]}, "unpaired_electrons": {"0": 1, "-1": 0}}, "ground_state": {"method": "r²SCAN+rVV10", "program": "our DFT code", "energy_above_hull_meV_per_atom": 0, "magnetic_order": "none"}, "notes_on_the_results": {"notes": ["Aligned by the mean electrostatic potential, HSE06's valence-band top lies 0.52 eV below r²SCAN+rVV10's, and its conduction-band bottom 0.19 eV above r²SCAN+rVV10's, whose gap is 3.02 eV with the supercell's settings. These values leave out spin–orbit coupling, which narrows the ground state's gap by 0.16 eV. Unless it is said below, a deep level stays put while those edges move, so its depth changes by that edge's shift.", "At the level (0/−1) the hole is localised on and around one O (one with 2 Ba, 1 Bi and 1 K neighbours). Its energy is taken from the orbital that it empties, in the distorted cell with that orbital filled, since r²SCAN would spread it out, and moves with the valence-band top from r²SCAN to HSE06. In our tests holes that spread this far over their neighbours came out 0.2 to 0.3 eV too deep in a cell of the usual size. It isn't known whether the defect can turn positive, since no starting structure put a second hole into the first one's distortion.", "At a charge of −1, it has 7 O at 2.69 to 2.96 Å, where Ba had 7 O at 2.64 to 2.95 Å. At a charge of 0 the defect has the localised hole. 31% of its orbital is on one O, with 23% on one Bi and 21% in all on two more O, up to 4.6 Å away. The first O's bond to Bi, of 2.04 Å, lengthens by 0.03 Å, its 2 bonds to Ba, of 2.73 Å, lengthen by 0.08 Å, and its bond to K, of 2.90 Å, lengthens by 0.15 Å. Of the atoms that hold it, two O close from 5.41 to 4.63 Å.", "At a charge of +1 it or the atoms near it can rearrange, but the best such structure that was found misses being stable by 0.59 eV where it comes nearest: it has 8 O at 2.61 to 2.92 Å and 1 Ba at 3.18 Å, where Ba had 7 O at 2.64 to 2.95 Å, and lies 0.6 Å off the site, and 2 O atoms have moved 0.9 to 1.1 Å off their sites, and two O have formed a bond of 1.53 Å.", "The following capture's numbers are only for information, and aren't settled, since the carrier is loosely trapped, and in GaN such a one's emission came out 0.8 eV too low. At a charge of 0 the defect can capture an electron from the conduction-band bottom, which frees 2.98 eV. The atoms then move, by 5.7 amu^½ Å in mass-weighted distance, and give 0.91 eV to phonons, so the emission peaks at 2.07 eV. Of that relaxation, 0.28 eV is the correction for the cell's size, mostly for the ions' polarisation beyond it. The motion and its forces are only those within the cell. By the forces that set off that motion, the phonons' mean energy is 40 meV, and so the Huang–Rhys factor is 23. That makes the band 0.45 eV wide at half its height in the cold, and 0.56 eV at 300 K. The two states' parabolas cross 1.2 eV up, which is the classical barrier to capture without light. Any error in HSE06's gap passes into these energies.", "By this method a hole also traps itself in the perfect crystal, by 0.50 eV, so no more than the rest of its depth binds it to the defect.", "O₂ is taken as no richer than at 1000 K and 1 bar, and all else is at 0 K. With the Fermi level less than 1.44 eV below the conduction-band bottom its energy is below zero, so it would form until it had pushed the Fermi level back.", "The remaining notes are on the crystal's structure and ground state.", "The crystal's relaxation moved far from the starting structure."]}, "run_times": {"this_property": ["Our DFT code, r²SCAN single point (14 atoms, 36 k-points): 8 s on 4 vCPUs (AMD EPYC 9R45).", "Our DFT code, r²SCAN single point (14 atoms, 144 k-points): 12 s on 16 vCPUs (AMD EPYC).", "Our DFT code, r²SCAN single point with band energies, 4 runs (14 atoms): from 13 s (100 k-points, bands at 4 k-points) to 29 s (36 k-points, bands at 90 k-points) on 4 vCPUs (Intel Xeon), summing to 86 s.", "Our DFT code, HSE06 single point with band energies (14 atoms, 25 k-points, bands at 6 k-points): 93 s on 16 vCPUs (AMD EPYC).", "Our DFT code, r²SCAN DFPT Γ-point phonons, permittivity and Born charges with their ground state (14 atoms, 36 k-points, further k-points of its own for the field's response): 1.7 min on 4 vCPUs (Intel Xeon 6975P-C).", "pydefect, finite-size charge corrections, 17 runs: 2 to 4 s each on 4 vCPUs (AMD EPYC), summing to 49 s.", "Its runs, timed or not, include those on the perfect crystal, and any on an element, but not those behind its hull of competing phases."]}}